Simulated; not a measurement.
{"reaction": "SeBr → Se + Br", "what": "Loss of Br from selenium monobromide as a radical, in the gas", "about": "Each species is calculated as one uncharged molecule in vacuum, in its lowest form found, whatever its form in a real solid, liquid or vapour. Molecules are chosen to fill series, and some have never been made.", "series": ["Loss of Br from MBr as a radical, in the gas", "Loss of X from SeX as a radical, in the gas"], "method": {"program": "The DFT code, in Gaussian basis sets, with all electrons and scalar relativity (X2C).", "structures": "Shapes, conformers and spins were searched with the learned potential OrbMol-v2. The lowest few of each spin were then relaxed in PBE0-D3(BJ), which also gave the harmonic vibrations. That used x2c-TZVPPall on C and H, and the energies' basis on other atoms.", "energies": "Single points on those structures, each with a search for lower electronic states, in x2c-TZVPPall (quadruple zeta from K on) with added diffuse functions, and with no counterpoise correction. Open shells are unrestricted, and so is a singlet where that lowers it. Each species has the spin that is lowest in ωB97M-V, which is the main method. ωB97M(2) is a double hybrid.", "CCSD(T)": "On restricted Hartree–Fock orbitals, in x2c-TZVPPall, plus MP2's change on going to x2c-QZVPPall with added diffuse functions. Hf to Hg instead have cc-pwCVTZ-PP and cc-pwCVQZ-PP, with core potentials. The valence is correlated, with any shells just under it, and the rest is frozen. It isn't extrapolated to a complete basis.", "thermal_terms": "An ideal gas at 1 bar, of rigid rotors with PBE0-D3(BJ)'s unscaled harmonic vibrations. The entropy of modes under about 100 cm⁻¹ is damped by Grimme's formula. Only one conformer counts, so entropies and free energies of floppy molecules are rough. All the methods share these terms, and the spin–orbit shift.", "charges_and_bond_orders": "Intrinsic charges and spin populations come from the DFT code's own form of intrinsic atomic orbitals, and bond orders are Wiberg–Mayer indices in similar orbitals.", "spin_orbit_coupling": "Only degenerate radicals' first-order lowering is counted, from their PBE0 orbitals, or for a free atom from the DFT code's built-in PBE atom."}, "check_against_measurements": "On 36 measured main-group bond enthalpies (nearly all to H, halogens or alkyls, and none of them to Ga or In), ωB97M-V is off by a mean of 10 kJ/mol (3.1%), and passes the marks that were set beforehand. Its changes between like molecules are 18% off, and 40 of the 40 clear ones have the right sign. The other methods' mean errors are PBE0-D3(BJ) 4.7% on 39, r²SCAN-D4 5.4% on 39, ωB97M(2) 3.3%, CCSD(T) 3.3% on 38. Cases that the two ωB97M functionals were probably fitted to don't count for those.", "check_of_the_search": "Of 139 random reactions that were searched again, with 2.5 times the effort and other random starts, 0 of 263 species and 2 of 32 saddles came out over 4 kJ/mol lower. The largest fall in a barrier was 41 kJ/mol (13%). The reaction enthalpies moved by a mean of 0.1 kJ/mol (0.04%). That leaves out 1 whose repeat hadn't ended.", "products_less_reactants": {"enthalpy_at_298_K_kJ_per_mol": {"ωB97M-V": 215.1, "PBE0-D3(BJ)": 235.9, "r²SCAN-D4": 239.5, "ωB97M(2)": 222.8, "CCSD(T)": 214.2}, "agreement": "The 5 values agree on its sign. They span 25 kJ/mol, or 12% of ωB97M-V's.", "its_parts_kJ_per_mol": {"ωB97M-V electronic energy": 229.7, "spin–orbit shift": -15.3, "PBE0-D3(BJ) zero-point energy": -2.0, "heating to 298 K": 2.7}, "PBE0-D3(BJ)_entropy_at_298_K_J_per_mol_K": 95, "ωB97M-V_Gibbs_energy_at_1_bar_kJ_per_mol": {"298 K": 187, "500 K": 167, "700 K": 147}, "D3(BJ)_dispersion's_part_of_PBE0's_value_kJ_per_mol": 3.4}, "the_broken_bond_in_PBE0-D3(BJ)": {"ligand": "Br", "distances_Å": {"Se–Br": 2.261}, "bond_order": 1.22, "relaxed_force_constant_N_per_m": 261, "ligand's_intrinsic_charge_e": -0.04, "ligand's_Bader_charge_e": -0.16, "electronic_energy_to_part_the_unrelaxed_fragments_kJ_per_mol": 250, "their_relaxation_afterwards_kJ_per_mol": {"the rest": 0, "the ligand": 0}}, "ceilings_on_the_rate": {"method": "A rough ceiling, as no path was searched: the equilibrium constant, times the rate at which the two products would rejoin if every collision of hard spheres 5 Å across did so, and at most kT/h. A barrier to rejoining, a change of spin or the need to line up makes the real rate lower, perhaps by powers of ten. It's the forward rate alone, in the high-pressure limit, so a small molecule at a reactor's pressure can be far slower, and a surface far faster. The rates aren't checked against measurements, and an error of 10 kJ/mol changes one 8-fold at 300 °C. The methods share their entropies, whose error can be tenfold too, and isn't in the spread.", "200 °C": {"log10_of_the_rate_per_s": {"ωB97M-V": -9.0, "PBE0-D3(BJ)": -11.3, "r²SCAN-D4": -11.7, "ωB97M(2)": -9.8, "CCSD(T)": -8.9}, "spread_across_methods_in_powers_of_ten": 2.8, "in_ωB97M-V": {"set_by": "the products' parting", "ΔH_kJ_per_mol": 216, "log10_of_the_prefactor_of_exp(−ΔH/RT)_per_s": 14.9}}, "300 °C": {"log10_of_the_rate_per_s": {"ωB97M-V": -4.8, "PBE0-D3(BJ)": -6.7, "r²SCAN-D4": -7.1, "ωB97M(2)": -5.5, "CCSD(T)": -4.8}, "spread_across_methods_in_powers_of_ten": 2.3, "in_ωB97M-V": {"set_by": "the products' parting", "ΔH_kJ_per_mol": 216, "log10_of_the_prefactor_of_exp(−ΔH/RT)_per_s": 14.9}}, "400 °C": {"log10_of_the_rate_per_s": {"ωB97M-V": -1.9, "PBE0-D3(BJ)": -3.5, "r²SCAN-D4": -3.8, "ωB97M(2)": -2.5, "CCSD(T)": -1.9}, "spread_across_methods_in_powers_of_ten": 2.0, "in_ωB97M-V": {"set_by": "the products' parting", "ΔH_kJ_per_mol": 217, "log10_of_the_prefactor_of_exp(−ΔH/RT)_per_s": 14.9}}}, "species": [{"species": "SeBr", "name": "selenium monobromide", "formula": "BrSe", "spin": "doublet", "⟨S²⟩_in_ωB97M-V": 0.754, "starts_relaxed": {"by the learned potential": 8, "by DFT, until clearly higher": 1}, "in_PBE0-D3(BJ)": {"bonds_to_the_centre": [{"ligand": "Br", "count": 1, "distances_Å": {"Se–Br": 2.261}, "bond_order": 1.22, "relaxed_force_constant_N_per_m": 261, "ligand's_intrinsic_charge_e": -0.04}], "centre's_charge_e": {"intrinsic": 0.04, "Bader": 0.16}, "centre's_intrinsic_spin_population": 0.87, "dipole_moment_D": 0.23, "highest_filled_level_eV": -6.7, "orbital_gap_eV": 2.27, "zero_point_energy_kJ_per_mol": 2.0, "entropy_at_298_K_J_per_mol_K": 256, "strongest_harmonic_infrared_bands_[cm⁻¹,km/mol]": [[334, 8]], "atoms_Å": "Se 0.000 0.000 0.000; Br -0.060 -2.099 0.837"}}, {"species": "Se", "name": "selenium atom", "formula": "Se", "spin": "triplet", "⟨S²⟩_in_ωB97M-V": 2.003, "spins_tried": ["singlet", "triplet"], "electronic_energies_of_other_low_spins_over_this_one_kJ_per_mol": {"broken-symmetry singlet (a mixture of spins, with ⟨S²⟩ = 1.01 in ωB97M-V)": {"ωB97M-V": 37.3, "PBE0-D3(BJ)": 37.9, "r²SCAN-D4": 34.9, "ωB97M(2)": 42.4}}, "in_PBE0-D3(BJ)": {"centre's_intrinsic_spin_population": 2.0, "dipole_moment_D": 0.0, "highest_filled_level_eV": -6.86, "orbital_gap_eV": 2.66, "zero_point_energy_kJ_per_mol": 0.0, "entropy_at_298_K_J_per_mol_K": 177, "atoms_Å": "Se 0.000 0.000 0.000"}}, {"species": "Br", "name": "bromine atom", "formula": "Br", "smiles": "[Br]", "spin": "doublet", "⟨S²⟩_in_ωB97M-V": 0.752}], "run_times": ["search over shapes, conformers and spins, with the learned potential OrbMol-v2 (2 atoms): 8 s on 4 vCPUs (AMD EPYC).", "PBE0-D3(BJ) relaxations and vibrations, in the DFT code, 3 runs (1 to 2 atoms): 7 to 75 s each on 4 vCPUs (AMD EPYC, Intel Xeon).", "single points in four functionals, with PBE0's charges and bond orders, in the DFT code, 4 runs (1 to 2 atoms): 11 to 56 s each on 4 vCPUs (AMD EPYC, Intel Xeon).", "CCSD(T) in a triple-zeta basis, and MP2 in a quadruple-zeta one, in the DFT code, 3 runs (1 to 2 atoms): 4 to 20 s each on 4 vCPUs (AMD EPYC).", "PBE0-D3(BJ) single points of the two unrelaxed fragments, in the DFT code (1 atoms): 7 s on 4 vCPUs (AMD EPYC)."]}